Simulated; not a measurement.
{"formula": "Fr2MnSe2", "space_group": "Ibam", "property": "refractive index and optical absorption", "method": {"name": "r²SCAN+rVV10 by independent particles, moved to HSE06's gap, without excitons, local fields, phonons or spin–orbit coupling", "program": "dft", "known_error": "We have no test on magnets, and in our tests on 54 other crystals with direct gaps over 1.2 eV, it missed the refractive index measured below the gap by 3% on average."}, "notes": ["In a magnet one shift for all transitions is crude, and those within an ion's own shell, which colour many such crystals, are missing.", "The onsets share the error of HSE06's gap. In our tests on eight chalcogenides of divalent manganese, HSE06 missed the measured gap by 0.3 eV on average, and was about 1 eV too narrow in the one oxide.", "The remaining notes are on the crystal's structure and ground state.", "Nearly all the compounds of Fr from which the hull is built are copies of like elements' compounds, so a missing competing phase is likelier than usual.", "Without a U, the gap in r²SCAN+rVV10 of a compound with moments on an open d shell can be several times too narrow.", "r²SCAN+rVV10 can choose the wrong magnetic order, or give one to a crystal that really has none."], "values": {"refractive_index_at_long_wavelengths": 2.11, "electronic_permittivity": 4.44, "refractive_index_at_589_nm": 2.22, "refractive_index_at_589_nm_by_polarisation": {"along a": 2.18, "along b": 2.18, "along c": 2.31}, "birefringence_at_long_wavelengths": 0.103, "birefringence_at_589_nm": 0.131, "abbe_number": 11, "onset_of_direct_absorption_at_1_per_μm_eV": 2.96, "onset_above_band_gap_eV": 0.29, "onset_of_direct_absorption_at_10_per_μm_eV": 3.58, "direct_absorption_at_589_nm_per_μm": 0, "efficiency_of_an_ideal_solar_cell_0.5_μm_thick_by_direct_absorption_percent": 4.5}, "structure": {"cell": {"a": 7.63, "b": 14.608, "c": 6.661}, "sites": [["Fr", "8j", 0.1627, 0.3496, 0], ["Mn", "4a", 0, 0, 0.25], ["Se", "8j", 0.1767, 0.0949, 0]], "relaxed_in": "r²SCAN+rVV10", "starting_structure": "a guess, made by putting other elements into another crystal's structure, with its cell estimated from like compounds, by learned potentials and a fit to DFT's volumes"}, "ground_state": {"method": "r²SCAN+rVV10", "program": "dft", "energy_above_hull_meV_per_atom": 0, "magnetic_order": "antiferromagnetic"}, "notes_on_the_results": {"notes": ["Every transition is moved up by 0.64 eV, which makes the least direct gap 2.85 eV, as in HSE06. The band gap in HSE06 is 2.67 eV, and without phonons nothing is absorbed between the two.", "The transition across r²SCAN+rVV10's least direct gap is forbidden or nearly so: its Kane energy 2|p|²/m is under 0.01 eV. The first transition at that point whose mean Kane energy is 1 eV or more lies 0.07 eV higher.", "Some polarisation reaches 1 per μm at 2.92 eV, and at 3.15 eV all of them do, a spread of 0.23 eV. By axis, it is first reached at 2.92 eV along a, 2.96 eV along b and 3.15 eV along c.", "Up to 10 eV, the mean ε₂, smoothed by 0.1 eV, has peaks of 4.6 at 4.6 eV, 4.3 at 5.2 eV and 4.8 at 6.8 eV.", "Sunlight (AM1.5G) offers 4.3 mA/cm² above the band gap of 2.67 eV, of which a film 500 nm thick on a mirror, with no reflection at its front, absorbs 2.1 by direct transitions. With only the radiative loss of a perfect absorber with that gap, a film's efficiency would be 4.5%."]}, "run_times": {"this_property": ["HSE06 single point (20 atoms, 8 k-points, spin-polarised): 32 s on 32 vCPUs (Intel Xeon).", "r²SCAN+rVV10 single point with independent-particle optics, 2 runs (20 atoms, 60 k-points, spin-polarised): 2.4 min (1 k-point for the optics, 62 empty bands) and 40 min (145 empty bands, k·p interpolation between the k-points) on 16 vCPUs.", "Together these used 12 vCPU-hours."]}}